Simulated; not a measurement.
{"step": "Al(N(CH3)2)(Me-amd)* → Al(Me-amd)* + N(CH3)2*", "abbreviations": {"Me-amd": "N,N'-dimethylacetamidinate, C4H9N2"}, "face": "Al₃Sc(111)", "about": "Part of a network of reactions for the thermal atomic layer deposition of Al3Sc on itself. The slab was cut from the crystal at rev-vdW-DF2's lattice (a = 4.094 Å), and is 7.3 Å thick, with its lowest 50% of atoms held and Al and Sc outermost. In rev-vdW-DF2 it had the lowest surface energy of 9 endings of 5 low-index faces that aren't polar, each in its smallest cell, at chemical potentials midway between those of the film's equilibria with its two neighbouring solids. In rev-vdW-DF2's tests of this slab with Cl, CO and an adatom, a finer k-mesh than the energies' moved an energy of adsorption by up to 0.03 eV (2.3%), a wider cell (where the site was the same) by 0.04 eV (2.8%), and more held layers by 0.11 eV (7.6%), where the percentages are of those energies' mean size.", "method": "Plane-wave PAW DFT in our DFT code. rev-vdW-DF2 made the structures and vibrations, from starts that learned potentials proposed, and r²SCAN+rVV10, optB88-vdW and RPBE are single points on those structures. optB88-vdW is close kin to rev-vdW-DF2, so their agreement shows little, and RPBE has no dispersion, so it binds large fragments too weakly. A star marks what is adsorbed. Each fragment is alone in its cell on a clean face, where a film that grows is crowded and rough. Energies are electronic, with no zero-point energy unless they say so. The slab is Al84Sc28, with its lowest 56 atoms held, in a cell of 2.03 nm² by 27.5 Å, with a dipole correction. Its k-mesh is 2×2 shifted for structures and 2×2 shifted for energies, which are extrapolated from a Gaussian smearing of 0.2 eV. Each energy had a search for lower electronic states. rev-vdW-DF2's also tested for a magnet, and the other methods have spin only where it found one. Wavenumbers are with the slab held still, so by the reduced mass the stretch of a bond to one of its atoms is too low, by up to about half where that atom is much the lighter. Reactants and products are each at their lowest found, and apart, from runs that aren't among those timed here. Atoms count as bonded within 1.22 times the sum of their covalent radii plus 0.1 Å, and hollows of different stacking aren't told apart.", "search": "The learned potential PET-MAD began 18 scans and 40 guesses with the bonds half made, and refined the lowest, which it also tried at 24 other places. Another learned potential climbed from 32 copies of the lowest tops. DFT tried 5 of the lowest paths, and a lower one may exist. Moves between sites and conformers are taken to be faster than the step. One calculator jumped between all these structures, which is the likely cause of any warning on its trajectory's energy.", "known_errors": ["Against 15 barriers of small molecules on Ru, Rh, Ir and NiAl, derived from measurements (three are those of functionals that match molecular beams, one of them RPBE), the mean absolute error was 0.41 eV (46% of the mean size) in rev-vdW-DF2, 0.50 (55%) in r²SCAN+rVV10, 0.35 (39%) in optB88-vdW and 0.16 (18%) in RPBE. On average rev-vdW-DF2 put the 7 from the gas 0.56 eV (77%) too low, the 5 splittings on the surface 0.29 eV (31%) too low and the 3 recombinations 0.28 eV (22%) too high. In rev-vdW-DF2, 29 differences between them of over 0.2 eV (0.87 on average) were 58% off, and 86% had the right sign. So rev-vdW-DF2 missed our pass mark (0.2 eV and 25%, with differences under 50% off and 85% right in sign). RPBE met it. Trends between faces are barely tested. No measured case had a halogen, a precursor or a large ligand, or was on Mo or a silicide.", "In all 26 whole reactions that were checked against tabulated enthalpies (of metal halides, carbonyls and RuO₄), all four methods put the way from the gaseous precursor to the film too far uphill, by a mean 1.6 to 1.9 eV a molecule (47% to 57% of the mean size). Their spread doesn't show this error, and how it's shared among the steps is unknown.", "A random 162 steps were searched again on PET-MAD alone, about three times as hard and from another seed. In rev-vdW-DF2 its top was over 0.1 eV lower (about 14% of a typical barrier) in 24, and that much higher in 11. Only 10 of the lower ones were converged saddles that lead to the products, and those were at most 0.5 eV lower.", "As a test of the program alone, VASP made r²SCAN+rVV10 single points on the same structures for 1099 steps of smaller fragments without spin. Its barriers differed from our DFT code's by a mean 0.004 eV (0.6% of their mean size), and by at most 0.03."], "outcome": "The top is a saddle that was converged on DFT's forces, with a negative curvature along its mode. DFT relaxations from its two sides gave the structures before and after it. Those could stop at 0.05 eV/Å, so either may be a shelf and no true minimum.", "top_above_the_reactants_eV": {"r²SCAN+rVV10": 1.2, "optB88-vdW": 1.19}, "reaction_energy_eV": {"rev-vdW-DF2": 0.61, "r²SCAN+rVV10": 0.54, "optB88-vdW": 0.62, "RPBE": 0.64, "range": "0.10 eV, 17% of their mean size (0.08 eV without RPBE)", "signs": "agree"}, "rates": {"about": "By transition-state theory, at kT/h over the highest in free energy of the top and the two sides, with no tunnelling, diffusion or count of equivalent paths. Where two fragments meet, a constant is per site, and is to be multiplied by both coverages. The adsorbate's atoms vibrate harmonically on a rigid slab, with imaginary modes and those under 50 cm⁻¹ raised to that, which understates the entropy of what is loosely bound.", "°C": [200, 300, 400], "forward": {"rev-vdW-DF2_zero_point_change_to_the_top_eV": -0.03, "rev-vdW-DF2_prefactor_over_the_top_at_300_°C_per_s": "4.1e+12", "log10_rate_constant_per_s": {"rev-vdW-DF2": [0.8, 2.9, 4.4], "r²SCAN+rVV10": [0.2, 2.4, 3.9], "optB88-vdW": [0.2, 2.4, 4.0], "RPBE": [0.7, 2.8, 4.3], "range": [0.6, 0.5, 0.5], "range_without_RPBE": [0.6, 0.5, 0.5]}}, "backward": {"rev-vdW-DF2_zero_point_change_to_the_top_eV": -0.03, "rev-vdW-DF2_prefactor_over_the_top_at_300_°C_per_s": "6.9e+13", "log10_rate_constant_per_s": {"rev-vdW-DF2": [8.5, 9.5, 10.2], "r²SCAN+rVV10": [7.1, 8.3, 9.2], "optB88-vdW": [8.1, 9.1, 9.9], "RPBE": [8.8, 9.8, 10.4], "range": [1.7, 1.5, 1.2], "range_without_RPBE": [1.4, 1.2, 1.0]}}}, "in_rev-vdW-DF2": {"apart": {"Al(N(CH3)2)(Me-amd)*": "Al to 2 Al and 1 Sc; N to 1 Sc", "Al(Me-amd)*": "Al to 3 Al and 1 Sc; N to 1 Sc", "N(CH3)2*": "N to 1 Al and 1 Sc"}, "along_the_path": {"before": {"eV_against_the_top_on_the_structures_mesh": -1.13, "parting_Al1–N6_Å": 1.9, "bonded": "Al to 2 Al and 1 Sc; N to 1 Sc"}, "top": {"eV_against_the_top_on_the_structures_mesh": 0.0, "parting_Al1–N6_Å": 2.63, "bonded": "Al to 2 Al and 1 Sc; N to 1 Al and 1 Sc"}, "after": {"eV_against_the_top_on_the_structures_mesh": -0.38, "parting_Al1–N6_Å": 4.12, "bonded": "Al to 3 Al; N to 1 Al and 1 Sc"}}, "at_the_top": {"bonds_to_the_slab_Å": {"Al1–Al(s)": [2.63, 2.7], "Al1–Sc(s)": [2.9], "N6–Al(s)": [2.15], "N6–Sc(s)": [2.42]}, "own_bonds_Å": {"C2–N6": 1.49, "N6–C7": 1.48, "Al1–N15": 1.93, "C11–N15": 1.44, "Al1–C16": 2.35, "N15–C16": 1.34, "C16–C17": 1.49, "Al1–N21": 1.95, "C16–N21": 1.34, "N21–C22": 1.45}, "bader_charge_e": -0.68, "bader_charges_e": {"Al1": 1.02, "C2": 0.25, "N6": -1.34, "C7": 0.27, "C11": 0.36, "N15": -1.38, "C16": 0.97, "C17": 0.01, "N21": -1.35, "C22": 0.36}, "work_function_eV": {"clean": 4.43, "with_it": 3.42}, "d_band_centre_of_the_bonded_atoms_when_clean_eV": 1.96, "largest_move_of_a_slab_atom_Å": 0.27, "wavenumbers_cm-1": "100i 32 40 56 63 80 86 96 105 111 126 148 164 186 203 213 237 245 259 276 296 317 349 482 487 553 575 585 794 855 931 994 1007 1061 1062 1069 1086 1104 1111 1121 1135 1178 1246 1347 1372 1379 1398 1399 1407 1415 1425 1427 1430 1437 1441 1443 1448 1450 1494 1508 2868 2873 2895 2897 2919 2928 2942 2946 2948 2950 2970 2981 2995 3014 3052", "structure_Å": "Al1 0.00 0.00 1.97; C2 1.69 2.17 2.80; H3 0.81 2.64 2.35; H4 1.39 1.66 3.73; H5 2.40 2.97 3.08; N6 2.33 1.21 1.86; C7 3.47 0.64 2.63; H8 3.10 0.23 3.59; H9 4.24 1.41 2.85; H10 3.95 -0.19 2.09; C11 -2.26 1.35 3.81; H12 -2.02 2.07 4.61; H13 -3.12 0.74 4.13; H14 -2.58 1.92 2.92; N15 -1.12 0.54 3.44; C16 -0.57 -0.40 4.22; C17 -1.10 -0.82 5.55; H18 -1.95 -1.50 5.41; H19 -1.48 0.05 6.11; H20 -0.34 -1.33 6.15; N21 0.48 -0.96 3.60; C22 1.17 -2.14 4.06; H23 0.49 -2.99 4.23; H24 1.73 -1.95 5.00; H25 1.90 -2.44 3.29; Sc(s) 2.10 -0.32 0.00; Al(s) -0.16 1.56 -0.22; Al(s) -0.62 -1.47 -0.11; Al(s) 2.70 2.46 0.15"}}, "notes": ["Whatever has over nine atoms other than H is in a wider cell than the rest. Each energy is taken against its own cell's clean slab."], "run_times": ["a search for a fragment's poses with the learned potential PET-MAD (137 atoms): 981 s on 16 vCPUs (AMD EPYC).", "a search for a step's saddles with the learned potential PET-MAD (137 atoms): 1,252 s on 16 vCPUs (Intel Xeon).", "rev-vdW-DF2 search for a saddle and its ends in our DFT code, with the learned potential PET-MAD choosing the steps, 2 runs (137 atoms): 882 to 4,856 s each on 16 vCPUs (AMD EPYC, Intel Xeon).", "rev-vdW-DF2 relaxation of a slab in our DFT code (112 atoms): 53 s on 16 vCPUs (AMD EPYC).", "rev-vdW-DF2 single point on a slab in our DFT code, with a search for lower electronic states, 3 runs (112 to 137 atoms): 47 to 405 s each on 16 vCPUs (AMD EPYC, Intel Xeon).", "r²SCAN+rVV10 single point on a slab in our DFT code, with a search for lower electronic states, 2 runs (112 to 137 atoms): 153 to 273 s each on 16 vCPUs (AMD EPYC, Intel Xeon).", "optB88-vdW single point on a slab in our DFT code, with a search for lower electronic states, 2 runs (112 to 137 atoms): 37 to 105 s each on 16 vCPUs (AMD EPYC, Intel Xeon).", "RPBE single point on a slab in our DFT code, with a search for lower electronic states, 2 runs (112 to 137 atoms): 37 to 46 s each on 16 vCPUs (AMD EPYC).", "searches for saddles and their ends with a learned potential, and not DFT (137 atoms): 40 s on one shared H100.", "rev-vdW-DF2 force constants of an adsorbate by finite differences in our DFT code, 5 runs (137 atoms): 715 to 2,415 s each on 16 vCPUs (AMD EPYC, Intel Xeon)."]}